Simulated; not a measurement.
{"formula": "MgFe2Cl8", "space_group": "C2/m", "property": "relaxed structure and formation energy", "method": {"name": "r²SCAN+U+rVV10 (U = 2.5 eV on Fe)", "program": "dft", "known_error": "On oxides and halides with a U in our tests, it missed measured formation enthalpies by 0.03 eV per atom and volumes by 2% on average. Its competing phases and elements may have used any of our builds. Put on one zero, their energies agreed within 0.13 meV per atom in nine of ten, but about one magnetic run in fifty ended in another state."}, "notes": ["A learned potential took the relaxation's first steps, and DFT finished it. No distortion of lower symmetry was looked for, except any that an order of spins or orbitals brings, so the crystal may be unstable against one.", "The hull is built from a list of measured and predicted phases of these elements, in the same method. Most of those were relaxed by a learned potential and then loosely by DFT, which in a few left the potential's cell as it was.", "The energies of the metals with a U, and of O₂, F₂ and Cl₂, each have a shift that is fitted to measured formation enthalpies.", "A label such as Cl1 counts that element's sites, in the structure's order.", "The formation energy is relative to hcp Mg, Fe's fitted energy and Cl₂'s fitted energy.", "Our list of phases has no other structure of this formula, so none was compared.", "Its gap is called direct or indirect in the zone of the magnetic cell, which is twice as large as the crystal's primitive cell and folds its bands.", "In our tests on five chlorides and bromides, the gap in r²SCAN with a U was up to 1.5 eV too narrow.", "r²SCAN+U+rVV10 can choose the wrong magnetic order, or give one to a crystal that really has none."], "caution": "Some of these results are doubtful; see the notes after them.", "structure": {"cell": {"a": 12.688, "b": 7.418, "c": 6.013, "beta": 93.76}, "sites": [["Mg", "2a", 0, 0, 0], ["Fe", "4i", 0.1763, 0, 0.6234], ["Cl", "4i", 0.1679, 0, 0.2518], ["Cl", "4i", 0.3402, 0, 0.7367], ["Cl", "8j", 0.0851, 0.2282, 0.7635]], "relaxed_in": "r²SCAN+U+rVV10 (U = 2.5 eV on Fe)", "before_relaxation": {"source": "a calculated one from the Alexandria database", "space_group": "C2/m", "cell": {"a": 12.174, "b": 9.514, "c": 6.12, "beta": 94.82}, "sites": [["Mg", "2a", 0, 0, 0], ["Fe", "4i", 0.1881, 0, 0.6405], ["Cl", "4i", 0.1731, 0, 0.2746], ["Cl", "4i", 0.3598, 0, 0.7513], ["Cl", "8j", 0.0955, 0.1796, 0.7796]]}}, "values": {"formation_energy_eV_per_atom": -1.291, "energy_above_hull_meV_per_atom": 62, "band_gap_eV": 2.63, "gap_is_direct": false, "least_direct_gap_eV": 2.65, "density_g_per_cm3": 2.47, "volume_Å3_per_atom": 25.67, "magnetic_order": "antiferromagnetic", "kind_of_order_is_decided_in_this_method": true, "net_moment_μB_per_formula_unit": 0.0, "dimensions_of_bonding": 1, "is_polar": false, "nearest_neighbours_Å": {"Fe–Cl": 2.15, "Mg–Cl": 2.5}, "neighbours": {"Mg": "6 Cl (4 at 2.50 and 2 at 2.53 Å) [MgCl₆ octahedron, angles 85 to 95°]", "Fe": "4 Cl (1 at 2.15, 1 at 2.23 and 2 at 2.25 Å) [FeCl₄ tetrahedron, angles 98 to 113°]", "Cl1": "1 Fe at 2.23 Å and 1 Mg at 2.53 Å", "Cl2": "1 Fe at 2.15 Å", "Cl3": "1 Fe at 2.25 Å and 1 Mg at 2.50 Å"}, "shortest_distances_of_other_pairs_Å": {"Mg–Fe": 3.29}, "lowest_mixture_of_other_formulas": [{"formula": "FeCl3", "space_group": "R-3", "share_of_atoms": 0.727, "formation_energy_eV_per_atom": -1.054, "structure_is_from": "the Materials Project"}, {"formula": "MgCl2", "space_group": "R-3m", "share_of_atoms": 0.273, "formation_energy_eV_per_atom": -2.155, "structure_is_from": "the Materials Project"}], "energy_above_that_mixture_meV_per_atom": 62}, "notes_on_the_results": {"notes": ["The crystal's relaxation moved far from the starting structure.", "Through its 6 Cl, Mg shares edges with 2 Fe, and corners with 2 Fe. Through its 4 Cl, Fe shares an edge with 1 Mg, and a corner with 1 Mg.", "The strongest bonds, judged by their lengths, form chains, and the shortest contact between those is Cl–Cl at 3.69 Å.", "Occupations of the d shells' natural orbitals, out of 1 for each spin, with U = 2.5 eV on Fe: Fe, majority 1.00 × 4, 0.99 and minority 0.26 × 2, 0.23, 0.14, 0.10."]}, "run_times": {"relaxation_and_ground_state": ["The learned potential PET-OMat, first guess at the structure, which DFT may not use (11 atoms): 11 s on 4 vCPUs (AMD EPYC).", "r²SCAN+U+rVV10 single point, 25 runs: from 4 s (11 atoms, 24 k-points, light settings) to 41 s (22 atoms, 30 k-points, spin-polarised, light settings) on 4 vCPUs, summing to 7.5 min.", "r²SCAN+U+rVV10 relaxation, 4 runs (11 atoms, spin-polarised): from 18 s (30 k-points, 2 steps) to 2.0 min (126 k-points, 2 steps) on 4 vCPUs, summing to 4.3 min.", "r²SCAN+U+rVV10 relaxation (22 atoms, 72 k-points, spin-polarised, 6 steps): 64 s on 16 vCPUs (Intel Xeon).", "r²SCAN+U+rVV10 single point with band energies, 2 runs (22 atoms, 72 k-points, spin-polarised): 3 s (bands at 43 k-points) and 4 s (bands at 55 k-points) on one H100 GPU.", "Together these used 65 vCPU-minutes and 7 s of an H100."]}}